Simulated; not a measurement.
{"formula": "C9H12N4O2S", "space_group": "C2/m", "property": "relaxed structure and formation energy", "method": {"name": "r²SCAN+rVV10", "program": "dft", "known_error": "On molecular and organic crystals with hydrogen in our tests, none with a Hubbard U, it put 14 formation energies 0.1 eV per atom below their measured enthalpies, and made volumes 5% too small, on average. Its competing phases and elements may have used any of our builds. Put on one zero, their energies agreed within 0.13 meV per atom in nine of ten, but about one magnetic run in fifty ended in another state."}, "notes": ["The hull is built from a list of measured and predicted phases of these elements, in the same method. Most of those were relaxed by a learned potential and then loosely by DFT, which in a few left the potential's cell as it was.", "The formation energy leaves out zero-point energy, which matters with so much hydrogen, and in our tests those of compounds rich in N–H bonds lay 0.06 to 0.19 eV per atom below their measured enthalpies.", "The cohesive energy is relative to free atoms, and not to free molecules.", "An organic compound can lie far above the hull and still keep, since its bonds change only over high barriers.", "The groups are judged by their atoms' distances, and leave out bonds to metals.", "A label such as C1 counts that element's sites, in the structure's order.", "The formation energy is relative to graphite, H₂ molecules, O₂ molecules, N₂ molecules and orthorhombic S₈.", "Our list of phases has no other structure of this formula, so none was compared.", "In a crystal of molecules, the gap in r²SCAN+rVV10 was typically 35 to 45% narrower than by G₀W₀ in our tests."], "structure": {"cell": {"a": 17.511, "b": 6.443, "c": 10.937, "beta": 119.59}, "sites": [["C", "4i", 0.0642, 0, 0.3977], ["C", "4i", 0.0904, 0, 0.945], ["C", "4i", 0.188, 0, 0.0269], ["C", "4i", 0.2088, 0, 0.5853], ["C", "4i", 0.234, 0, 0.1729], ["C", "4i", 0.3181, 0, 0.0273], ["C", "4i", 0.3257, 0, 0.2405], ["C", "4i", 0.3429, 0, 0.8195], ["C", "4i", 0.3814, 0, 0.3962], ["H", "4i", -0.0015, 0, 0.3848], ["H", "4i", 0.063, 0, 1.0153], ["H", "4i", 0.2003, 0, 0.2336], ["H", "4i", 0.2179, 0, 0.7816], ["H", "4i", 0.3431, 0, 0.45], ["H", "4i", 0.4337, 0, 0.0264], ["H", "8j", 0.0667, 0.1367, 0.8771], ["H", "8j", 0.0749, 0.1389, 0.3511], ["H", "8j", 0.0758, 0.3642, 0.5717], ["O", "4i", 0.123, 0, 0.5473], ["O", "4i", 0.2375, 0, 0.5056], ["N", "4i", 0.2307, 0, 0.9529], ["N", "4i", 0.2548, 0, 0.7312], ["N", "4i", 0.3679, 0, 0.1668], ["N", "4i", 0.3671, 0, 0.9589], ["S", "4i", 0.4215, 0, 0.7752]], "relaxed_in": "r²SCAN+rVV10", "before_relaxation": {"source": "a measured one from the Crystallography Open Database", "space_group": "C2/m", "cell": {"a": 17.537, "b": 6.759, "c": 11.148, "beta": 118.56}, "sites": [["C", "4i", 0.0754, 0, 0.4069], ["C", "4i", 0.0897, 0, 0.9438], ["C", "4i", 0.1863, 0, 0.0252], ["C", "4i", 0.2158, 0, 0.5947], ["C", "4i", 0.2313, 0, 0.1655], ["C", "4i", 0.3163, 0, 0.0246], ["C", "4i", 0.3208, 0, 0.2309], ["C", "4i", 0.3448, 0, 0.8232], ["C", "4i", 0.375, 0, 0.3824], ["H", "4i", 0.018, 0, 0.397], ["H", "4i", 0.068, 0, 0.997], ["H", "4i", 0.201, 0, 0.211], ["H", "4i", 0.223, 0, 0.773], ["H", "4i", 0.343, 0, 0.428], ["H", "4i", 0.419, 0, 0.018], ["H", "8j", 0.0707, 0.116, 0.887], ["H", "8j", 0.0895, 0.106, 0.368], ["H", "8j", 0.0944, 0.399, 0.583], ["O", "4i", 0.131, 0, 0.5529], ["O", "4i", 0.2472, 0, 0.5222], ["N", "4i", 0.2303, 0, 0.9527], ["N", "4i", 0.258, 0, 0.736], ["N", "4i", 0.3644, 0, 0.1602], ["N", "4i", 0.3666, 0, 0.9587], ["S", "4i", 0.4236, 0, 0.7815]]}}, "values": {"formation_energy_eV_per_atom": -0.227, "energy_above_hull_meV_per_atom": 173, "cohesive_energy_eV_per_atom": 4.7, "band_gap_eV": 2.85, "gap_is_direct": false, "least_direct_gap_eV": 2.87, "density_g_per_cm3": 1.49, "volume_Å3_per_atom": 9.58, "magnetic_order": "none", "covalent_groups_of_non_metals_per_formula_unit": {"C9H12N4O2S": 1}, "dimensions_of_bonding": 0, "is_polar": false, "nearest_neighbours_Å": {"H–N": 1.03, "C–H": 1.08, "C–O": 1.2, "C–N": 1.33, "C–S": 1.67}, "neighbours": {"C1": "3 H at 1.09 Å and 1 O at 1.44 Å", "C2 and C9": "3 H at 1.09 Å and 1 C at 1.49 Å", "C3 and C7": "1 N at 1.34 to 1.35 Å and 2 C at 1.39 to 1.49 Å", "C4": "2 O at 1.20 and 1.35 Å and 1 N at 1.39 Å", "C5": "1 H at 1.08 Å and 2 C at 1.39 and 1.40 Å (C–C–C 118°)", "C6": "3 N (2 at 1.33 and 1 at 1.39 Å)", "C8": "2 N at 1.36 and 1.37 Å (114° apart) and 1 S at 1.67 Å", "H1, H2, H3, H5, H7, H8 and H9": "1 C at 1.08 to 1.09 Å", "H4": "1 N at 1.04 Å, facing 1 N at 1.77 Å (N–H···N 141°)", "H6": "1 N at 1.03 Å, facing 1 S at 2.39 Å (N–H···S 166°)", "O1": "2 C at 1.35 and 1.44 Å (114° apart)", "O2": "1 C at 1.20 Å", "N1 and N3": "2 C at 1.33 to 1.35 Å (116 to 117° apart)", "N2 and N4": "1 H at 1.03 to 1.04 Å and 2 C at 1.36 to 1.39 Å (C–N–C 129 to 132°)", "S": "1 C at 1.67 Å"}, "lowest_mixture_of_other_formulas": [{"formula": "NH4CH2O2N", "space_group": "Ibam", "share_of_atoms": 0.393, "formation_energy_eV_per_atom": -0.731, "structure_is_from": "the Materials Project"}, {"formula": "C", "share_of_atoms": 0.274}, {"formula": "(NH4)2S", "space_group": "Fm-3m", "share_of_atoms": 0.229, "formation_energy_eV_per_atom": -0.377, "structure_is_from": "OQMD"}, {"formula": "C3H6N6", "space_group": "P2_1/c", "share_of_atoms": 0.059, "formation_energy_eV_per_atom": -0.23}, {"formula": "(NH4)2S5", "space_group": "P2_1/c", "share_of_atoms": 0.045, "formation_energy_eV_per_atom": -0.3, "structure_is_from": "the Materials Project"}], "energy_above_that_mixture_meV_per_atom": 173}, "measured": ["Measured at an unlisted temperature: a = 17.537 Å, b = 6.759 Å, c = 11.148 Å and β = 118.56° (Acta Crystallographica E, 2005; COD 2207656). The relaxed volume is 7.5% smaller. In the measured cell, the relaxed fractional coordinates put every atom but H within 0.19 Å of its measured place, and every H within 0.38 Å. A measured place of H is often rough, above all where it was found with X-rays, which hardly see H and put it too near the atom that it is bonded to."], "notes_on_the_results": {"notes": ["DFT reaches this structure both by itself and after a learned potential has taken the relaxation's first steps. No distortion of lower symmetry was looked for, except any that an order of spins or orbitals brings, so the crystal may be unstable against one.", "Its volume ends 8% smaller than in the measured structure from which it began. The calculation leaves out thermal and zero-point expansion.", "The strongest bonds, judged by their lengths, form separate C₉H₁₂O₂N₄S groups, and the shortest contact between those is H–H at 2.06 Å. Between atoms other than H it is O–O at 3.26 Å.", "No moments survive from a start with parallel spins.", "The band gap is indirect, from a point near k = (0, 0.42, 0) to the zone-boundary point k = (0, 0, 0.5). The least direct gap lies at a point near k = (0, 0.3, 0). Here k is in the reciprocal axes of the conventional cell."]}, "run_times": {"relaxation_and_ground_state": ["The learned potential PET-MAD, first guess at the structure, which DFT may not use (56 atoms): 44 s on 4 vCPUs (AMD EPYC).", "r²SCAN+rVV10 single point, 2 runs (56 atoms, 24 k-points, spin-polarised): 11 to 13 s each on 16 vCPUs (AMD EPYC).", "r²SCAN+rVV10 relaxation, 4 runs (56 atoms): from 12 s (12 k-points, 6 steps) to 21 s (24 k-points, 11 steps) on 16 vCPUs (AMD EPYC), summing to 64 s.", "r²SCAN+rVV10 single point with band energies, 2 runs (56 atoms, 24 k-points): 18 s (bands at 37 k-points) and 19 s (bands at 63 k-points) on 16 vCPUs (AMD EPYC).", "Together these used 36 vCPU-minutes."]}}